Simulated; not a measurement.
{"formula": "NiTiO3", "space_group": "R3c", "property": "Bader charges", "method": {"name": "r²SCAN+U (U = 2.4 eV on Ni and 1.4 eV on Ti), with Bader's analysis of the density", "program": "our DFT code", "known_error": "In our tests on over 100 crystals, our DFT code's and VASP's mean charges of an element differed by 0.01 e in the median, and by about 0.3 e at most, in perchlorates, where our DFT code's match a calculation with all the electrons."}, "notes": ["A Bader charge is not an oxidation state: in a salt it's usually smaller, and in an alloy it also counts how the atoms share the space.", "Our own script averages the atoms' charges, and gives any maximum of the density on a bond between two like atoms of a non-metal or metalloid to those atoms.", "The remaining notes are on the crystal's structure and ground state.", "In our tests on oxides of divalent Mn or Ni, the gap in r²SCAN with a U was mostly too narrow, by up to 1.8 eV.", "r²SCAN+U can choose the wrong magnetic order, or give one to a crystal that really has none."], "caution": "The crystal's structure or ground state is in some doubt; see the notes after the results.", "values": {"mean_charges_e": {"Ni": 1.34, "Ti": 2.37, "O": -1.24}, "mean_basin_volumes_Å3": {"Ni": 8.8, "Ti": 7.0, "O": 11.6}}, "structure": {"cell": {"a": 5.035, "c": 13.815}, "sites": [["Ni", "6a", 0, 0, 0], ["Ti", "6a", 0, 0, 0.2076], ["O", "18b", 0.0374, 0.3465, 0.2683]], "relaxed_in": "r²SCAN+U (U = 2.4 eV on Ni and 1.4 eV on Ti)", "starting_structure": "a calculated one from the Alexandria database"}, "ground_state": {"method": "r²SCAN+U", "program": "our DFT code", "energy_above_hull_meV_per_atom": 10, "magnetic_order": "antiferromagnetic"}, "notes_on_the_results": {"notes": ["The remaining notes are on the crystal's structure and ground state.", "The crystal lies 10 meV per atom above another structure of this formula, a measured one (COD 9007389) in space group R-3."]}, "run_times": {"this_property": ["Our DFT code, r²SCAN+U single point with Bader charges (10 atoms, 432 k-points, spin-polarised): 25 s on 16 vCPUs (AMD EPYC)."]}}